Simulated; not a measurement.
{"formula": "EuNi6S8", "space_group": "R-3", "property": "electric field gradients and quadrupole couplings", "method": {"name": "r²SCAN", "program": "our DFT code", "known_error": "In our tests on 74 crystals, none a known magnet or with a U, 83 quadrupole couplings lay typically 10% from the measured ones, but small ones can be far off, and in four salts with nearly degenerate d orbitals Fe's Mössbauer splittings were mostly 1.6 to 3 times too large."}, "notes": ["The gradients are for atoms at rest. Vzz is the tensor's principal value of largest size. A coupling is the size of eQVzz/h, for the isotope's tabulated quadrupole moment Q (Stone, IAEA, INDC(NDS)-0833, 2021). A site's number counts its element's sites in the structure's order.", "Spin–orbit coupling is left out, which can move the gradients at and beside Eu. In our tests it moved some heavy elements' by next to nothing, and Bi's in Bi₂Se₃ by over half.", "The gradient at Ni is less sure than the known error says. In our repeats of gradients over 0.3 × 10²¹ V/m² that passed our other checks, our DFT code's and VASP's sizes differed by over a quarter at 17 of 48 sites of Ni and 12 of 44 of Ir, against 4% of all others.", "We haven't compared a gradient at Eu with measurement, so the known error doesn't cover it.", "The gradients are those of the magnetic state, whose order, uneven filling of the orbitals or slight distortion can give a site a gradient or an asymmetry that the structure's symmetry forbids. Where it makes a site's atoms differ, the largest is given. An NQR line leaves out the hyperfine field of that order, which would split it.", "The remaining notes are on the crystal's structure and ground state.", "r²SCAN can make the volume of a compound of divalent Eu 5% too small.", "r²SCAN can choose the wrong magnetic order in a metal."], "caution": "Some of these results are doubtful; see the notes after them.", "values": {"sites": {"Eu": {"Vzz_1e21_V_per_m2": -10.8, "asymmetry": 0.0, "isotope": "151Eu", "quadrupole_coupling_size_MHz": 236, "highest_NQR_line_MHz": 70.8}, "Ni": {"Vzz_1e21_V_per_m2": -7.87, "asymmetry": 0.15, "isotope": "61Ni", "quadrupole_coupling_size_MHz": 30.8, "highest_NQR_line_MHz": 15.5}, "S1": {"Vzz_1e21_V_per_m2": 1.9, "asymmetry": 0.0, "Vzz_axis": "along c", "isotope": "33S", "quadrupole_coupling_size_MHz": 3.19, "highest_NQR_line_MHz": 1.6}, "S2": {"Vzz_1e21_V_per_m2": 5.29, "asymmetry": 0.2, "Vzz_axis": "at 35° to its shortest bond (to Ni)", "isotope": "33S", "quadrupole_coupling_size_MHz": 8.87, "highest_NQR_line_MHz": 4.47}}}, "structure": {"cell": {"a": 8.861, "c": 10.948}, "sites": [["Eu", "3a", 0, 0, 0], ["Ni", "18f", 0.0223, 0.1977, 0.3915], ["S", "6c", 0, 0, 0.2594], ["S", "18f", 0.0266, 0.4012, 0.2465]], "relaxed_in": "r²SCAN", "starting_structure": "a calculated one from the Materials Project"}, "ground_state": {"method": "r²SCAN", "program": "our DFT code", "energy_above_hull_meV_per_atom": 92, "magnetic_order": "ferromagnetic"}, "notes_on_the_results": {"notes": ["By Löwdin's projections, S1's p orbital along the axis of Vzz holds 1.52 electrons, and the two across it 1.54 each on average; S2's p orbital along the axis of Vzz holds 1.47 electrons, and the two across it 1.57 each on average. These counts move charge from anions to cations, so they compare only between sites with like neighbours, and to about 0.03 electron. In our tests an imbalance of under 0.2 electron followed the gradient poorly.", "At Eu and Ni, a coarser mesh of k-points may change the gradient by up to a quarter, or by 0.04 × 10²¹ V/m² where it is small.", "The remaining notes are on the crystal's structure and ground state.", "r²SCAN puts europium's filled 4f states too high, which often closes a gap, and then makes its magnetic order unreliable. In that functional the crystal's electrons nearly fill whole bands, so the real one may well be a semiconductor."]}, "run_times": {"this_property": ["Our DFT code, r²SCAN single point with electric field gradients, 2 runs (15 atoms, spin-polarised): 74 s (432 k-points) and 1.7 min (686 k-points) on 16 vCPUs (AMD EPYC).", "Our DFT code, r²SCAN single point (15 atoms, 432 k-points, spin-polarised): 83 s on 16 vCPUs (AMD EPYC).", "Together these used 70 vCPU-minutes."]}}